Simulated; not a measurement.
{"material": "amorphous Al₅₆Sr₂₇Si₁₇ oxide", "family": "amorphous high-κ oxides", "design": {"base": "Al", "second": "Si", "second_percent": 17, "third": "Sr", "third_percent": 27, "fourth": null, "fourth_percent": 0, "nitrogen": 0}, "nominal_atomic_percent": {"Al": 22.86, "O": 59.18, "Si": 6.94, "Sr": 11.02}, "method": "One cell of this glass, which learned potentials quenched from the melt and DFT then relaxed. One cell's values scatter about the glass's. Springs kept the hot anions from pairing. So fast a quench leaves more disorder than a real glass has, and the composition may really crystallise or unmix. VASP then calculated the cells in r²SCAN+rVV10 at one k-point, without spin. A cell counts as relaxed if no force is over 0.15 eV/Å. A learned potential proposes how the ions follow a strain or a field, and directions in which it slides are pinned. That can leave one cell's modulus a fifth too high. The moduli are Voigt's averages, an upper bound. Neighbours are counted within 1.32 times the cation's usual distance to its three nearest anions, and their means are over the cations. The mean bond length averages each kind of bond's median. The formation energy is from the elements' crystals and molecules, whose runs had their own cutoff and k-meshes, with no correction. The electrons' responses are plain r²SCAN's. The spectrum is of independent electrons on a finer mesh, with the empty bands raised by HSE06's shift. Tauc's line is fitted where α is 30,000 to 200,000 per cm, and no gap is given where it ends well below the cells' lowest transitions. The index is at 633 nm, from ε∞ in a finite field, with that spectrum's dispersion.", "check_against_measurements": {"summary": "Against measurements on dense films and bulk glasses of oxides and oxynitrides, this method's mean error, and its root-mean-square error in a change, were: density 1% low and 5% (45 cases); Young's modulus 18% low and 21% (29 cases); index 1% high and 3% (34 cases); dielectric constant κ 3% low and 37% (76 cases); Tauc gap 13% low and 23% (31 cases, and 1 with no value). Over amorphous materials of all sorts, they were 1% high and 2% for 50 bond lengths, and 1% high and 13% for 53 coordination numbers. No formation energy or thermal conductivity was compared.", "properties": {"density": {"bar": "met", "least_change_taken_as_resolved": "12%"}, "Young's modulus": {"bar": "missed, with an error in a change of 21% (23% among films), against a bar of 11% and 64% for predicting no change", "least_change_taken_as_resolved": "26%"}, "refractive index": {"bar": "missed, with an error in a change of 4.1% among films, against a bar of 3.5% and 19% for predicting no change", "least_change_taken_as_resolved": "7%"}, "dielectric constant κ": {"bar": "missed, with an error in a change of 37% (45% among films), against a bar of 15% and 90% for predicting no change", "least_change_taken_as_resolved": "57%"}, "Tauc gap": {"bar": "missed, with an error in a change of 23%, against a bar of 9% and 39% for predicting no change", "least_change_taken_as_resolved": "26%"}, "mean bond length": {"bar": "missed, with an error in a change of 2.7% among films, against a bar of 2% and 22% for predicting no change", "least_change_taken_as_resolved": "4%"}, "mean coordination number": {"bar": "missed, with an error in a change of 13% (15% among films), against a bar of 10% and 69% for predicting no change", "least_change_taken_as_resolved": "17%"}}}, "atoms_in_the_cell": {"Al": 24, "O": 61, "Si": 7, "Sr": 11}, "density_g_per_cm3": 3.318, "youngs_modulus_gpa": 71.349, "mean_coordination": 4.952, "mean_bond_length_angstrom": 2.086, "formation_energy_ev_per_atom": -3.246, "static_dielectric_constant": 9.638, "refractive_index": 1.638, "tauc_gap_ev": 5.69, "bulk_modulus_gpa": 76.475, "shear_modulus_gpa": 26.533, "electronic_dielectric_constant": 2.641, "hse06_gap_between_levels_at_gamma_ev": 5.159, "failures": [], "structure_from_the_learned_potential": {"cubic_cell_side_angstrom": 11.177, "positions_angstrom": {"Al": [[6.139, 6.057, 0.183], [6.172, 6.112, 5.913], [5.276, 3.527, 6.745], [7.997, 3.681, 11.084], [9.326, 1.096, 3.662], [9.987, 8.007, 8.334], [1.61, 5.9, 3.686], [8.108, 3.987, 5.255], [2.324, 10.671, 2.126], [0.076, 3.233, 5.045], [5.026, 6.361, 2.862], [2.397, 4.978, 9.869], [11.071, 10.019, 3.548], [5.559, 4.756, 9.068], [2.586, 8.68, 4.183], [6.796, 1.436, 8.195], [3.769, 0.214, 4.663], [3.307, 5.016, 1.285], [0.571, 8.12, 5.95], [9.626, 2.01, 9.474], [6.966, 7.87, 9.625], [2.538, 1.926, 6.768], [5.611, 8.834, 4.568], [9.749, 5.663, 6.54]], "O": [[10.414, 9.001, 6.898], [5.928, 9.315, 9.578], [4.017, 9.556, 4.866], [7.896, 10.709, 10.963], [10.542, 2.35, 3.689], [5.561, 10.546, 0.721], [1.059, 9.41, 4.751], [6.511, 4.452, 10.633], [3.202, 0.413, 6.27], [0.328, 6.412, 2.65], [0.909, 2.167, 6.154], [2.776, 10.97, 0.512], [0.21, 8.361, 9.393], [8.8, 6.571, 2.966], [10.001, 7.601, 0.794], [8.713, 0.385, 2.159], [6.007, 3.041, 8.278], [7.961, 1.404, 4.735], [2.178, 6.528, 9.12], [6.554, 3.355, 5.633], [4.53, 6.287, 0.91], [1.831, 8.115, 7.2], [8.833, 4.706, 1.078], [9.227, 3.632, 9.871], [7.968, 5.71, 5.978], [5.336, 0.969, 4.386], [3.775, 3.374, 1.617], [9.983, 10.917, 4.54], [2.718, 9.158, 9.44], [10.022, 8.664, 3.194], [3.962, 4.327, 9.655], [0.553, 10.818, 2.153], [2.708, 8.995, 2.502], [7.091, 7.537, 0.186], [1.851, 5.102, 0.338], [3.642, 3.212, 6.306], [5.384, 5.6, 4.435], [0.008, 1.582, 8.807], [2.585, 1.737, 8.537], [9.852, 1.142, 11.025], [9.802, 3.964, 5.898], [10.094, 6.241, 8.132], [10.67, 6.766, 5.55], [6.102, 7.868, 5.938], [5.885, 0.659, 9.507], [6.528, 5.496, 2.007], [2.801, 0.672, 3.324], [5.592, 8.029, 3.033], [2.125, 7.128, 4.868], [1.249, 4.401, 4.49], [3.202, 5.79, 2.886], [1.231, 4.004, 8.949], [7.504, 2.12, 0.551], [6.391, 0.461, 6.749], [8.339, 8.279, 8.69], [1.503, 2.157, 10.889], [5.26, 5.265, 7.213], [8.048, 4.05, 3.52], [5.863, 6.492, 9.469], [8.521, 1.318, 8.326], [6.886, 10.096, 4.593]], "Si": [[8.483, 0.838, 0.634], [6.691, 0.482, 5.144], [1.73, 8.059, 8.827], [1.328, 2.411, 9.321], [10.208, 7.282, 2.324], [6.304, 10.616, 10.501], [8.098, 5.215, 2.418]], "Sr": [[7.673, 9.092, 1.83], [4.305, 9.938, 7.687], [10.394, 0.38, 6.794], [0.62, 10.688, 10.757], [1.368, 2.477, 2.108], [4.043, 1.814, 10.873], [10.621, 5.678, 10.582], [3.986, 8.741, 0.368], [5.552, 3.206, 3.323], [8.633, 8.379, 5.344], [2.635, 5.462, 6.694]]}}, "structure_relaxed_by_dft": {"cubic_cell_side_angstrom": 11.168, "positions_angstrom": {"Al": [[6.13, 6.061, 0.183], [6.165, 6.103, 5.915], [5.264, 3.522, 6.745], [7.995, 3.682, 11.072], [9.318, 1.098, 3.661], [9.974, 8.006, 8.325], [1.61, 5.893, 3.69], [8.098, 3.963, 5.258], [2.319, 10.659, 2.111], [0.075, 3.225, 5.038], [5.024, 6.356, 2.861], [2.386, 4.971, 9.863], [11.064, 10.019, 3.545], [5.553, 4.758, 9.062], [2.591, 8.667, 4.176], [6.791, 1.441, 8.188], [3.766, 0.204, 4.65], [3.296, 5.018, 1.287], [0.586, 8.101, 5.939], [9.629, 2.009, 9.459], [6.951, 7.874, 9.617], [2.535, 1.917, 6.747], [5.614, 8.827, 4.572], [9.738, 5.644, 6.541]], "O": [[10.412, 8.977, 6.88], [5.909, 9.314, 9.584], [4.018, 9.545, 4.857], [7.894, 10.701, 10.949], [10.539, 2.35, 3.678], [5.563, 10.558, 0.738], [1.064, 9.398, 4.741], [6.515, 4.462, 10.622], [3.192, 0.403, 6.253], [0.332, 6.41, 2.652], [0.902, 2.157, 6.149], [2.777, 10.978, 0.502], [0.204, 8.377, 9.379], [8.79, 6.571, 2.972], [9.99, 7.595, 0.788], [8.7, 0.385, 2.162], [6.0, 3.044, 8.282], [7.958, 1.409, 4.734], [2.151, 6.526, 9.133], [6.54, 3.34, 5.636], [4.519, 6.282, 0.91], [1.837, 8.108, 7.198], [8.823, 4.707, 1.08], [9.231, 3.631, 9.861], [7.96, 5.691, 5.981], [5.333, 0.955, 4.371], [3.766, 3.375, 1.624], [9.978, 10.914, 4.541], [2.717, 9.162, 9.443], [10.017, 8.661, 3.196], [3.955, 4.331, 9.651], [0.549, 10.809, 2.14], [2.708, 8.988, 2.495], [7.07, 7.549, 0.192], [1.838, 5.09, 0.342], [3.635, 3.205, 6.289], [5.387, 5.597, 4.43], [0.021, 1.563, 8.802], [2.596, 1.722, 8.515], [9.853, 1.15, 11.017], [9.796, 3.946, 5.897], [10.081, 6.238, 8.132], [10.679, 6.737, 5.553], [6.106, 7.858, 5.937], [5.88, 0.667, 9.5], [6.518, 5.501, 2.002], [2.795, 0.663, 3.314], [5.593, 8.027, 3.033], [2.122, 7.122, 4.872], [1.254, 4.393, 4.494], [3.2, 5.789, 2.89], [1.244, 3.998, 8.908], [7.496, 2.121, 0.541], [6.371, 0.47, 6.746], [8.327, 8.279, 8.685], [1.514, 2.176, 10.87], [5.25, 5.259, 7.213], [8.033, 4.045, 3.524], [5.855, 6.494, 9.462], [8.517, 1.314, 8.321], [6.893, 10.084, 4.599]], "Si": [[8.481, 0.839, 0.633], [6.69, 0.481, 5.142], [1.727, 8.062, 8.826], [1.341, 2.405, 9.297], [10.199, 7.279, 2.323], [6.298, 10.618, 10.498], [8.084, 5.211, 2.423]], "Sr": [[7.662, 9.1, 1.844], [4.294, 9.952, 7.697], [10.408, 0.349, 6.797], [0.634, 10.687, 10.716], [1.373, 2.451, 2.103], [4.055, 1.825, 10.877], [10.606, 5.681, 10.564], [3.993, 8.742, 0.371], [5.522, 3.192, 3.33], [8.634, 8.344, 5.325], [2.6, 5.446, 6.703]]}}, "run_times": ["melt and quench on the learned potential PET-MAD-S 1.6 (with VASP's single points, to correct its pressure), 6 runs (98 to 103 atoms): 4,747 to 7,604 s each on 4 vCPUs (AMD EPYC).", "r²SCAN+rVV10 relaxation in VASP, 6 runs (98 to 103 atoms): 386 to 1,007 s each on 16 vCPUs (AMD EPYC).", "r²SCAN response to a field in VASP, 4 runs (98 to 103 atoms): 1,317 to 1,961 s each on 16 vCPUs (AMD EPYC).", "r²SCAN+rVV10 force constants in VASP, 4 runs (98 to 103 atoms): 681 to 857 s each on 16 vCPUs (AMD EPYC).", "r²SCAN+rVV10 elastic constants in VASP, 5 runs (98 to 103 atoms): 716 to 1,153 s each on 16 vCPUs (AMD EPYC, Intel Xeon).", "HSE06 levels in VASP, 4 runs (98 to 103 atoms): 138 to 1,740 s each on 16 vCPUs (AMD EPYC).", "r²SCAN optical spectrum in VASP, 4 runs (98 to 103 atoms): 747 to 924 s each on 16 vCPUs (AMD EPYC)."]}